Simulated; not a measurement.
{"formula": "MgCdIn4S8", "space_group": "R3m", "property": "refractive index and optical absorption", "method": {"name": "r²SCAN by independent particles, moved to HSE06's gap, without excitons, local fields, phonons or spin–orbit coupling", "program": "dft", "known_error": "In our tests on 54 crystals with direct gaps over 1.2 eV, it missed the refractive index measured below the gap by 3% on average, while Abbe numbers were about a quarter too high, and absorption near the edge was often only half the measured."}, "notes": ["The onsets share the error of HSE06's gap. In our tests on 150 semiconductors to which it gave 1 to 4 eV, HSE06 missed the measured gap by 0.3 eV on average, and was up to about 1 eV too narrow in ionic ones.", "The remaining notes are on the crystal's structure and ground state.", "The gap in r²SCAN is typically 20 to 30% too narrow, by our tests."], "caution": "Some of these results are doubtful; see the notes after them.", "structure": {"cell": {"a": 7.692, "c": 18.664}, "sites": [["Mg", "3a", 0, 0, 0], ["Cd", "3a", 0, 0, 0.3787], ["In", "3a", 0, 0, 0.6176], ["In", "9b", 0.1711, 0.8289, 0.8295], ["S", "3a", 0, 0, 0.2412], ["S", "3a", 0, 0, 0.7536], ["S", "9b", 0.1528, 0.8472, 0.0829], ["S", "9b", 0.1797, 0.8203, 0.5783]], "relaxed_in": "r²SCAN", "starting_structure": "a calculated one from the Alexandria database"}, "values": {"refractive_index_at_long_wavelengths": 2.48, "electronic_permittivity": 6.17, "refractive_index_at_589_nm": 2.69, "refractive_index_at_589_nm_by_polarisation": {"across c": 2.7, "along c": 2.68}, "birefringence_at_long_wavelengths": 0.018, "birefringence_at_589_nm": 0.02, "abbe_number": null, "onset_of_direct_absorption_at_1_per_μm_eV": 1.97, "onset_above_band_gap_eV": 0.27, "onset_of_direct_absorption_at_10_per_μm_eV": 3.26, "direct_absorption_at_589_nm_per_μm": 1.6, "efficiency_of_an_ideal_solar_cell_0.5_μm_thick_by_direct_absorption_percent": 19.2}, "ground_state": {"method": "r²SCAN", "program": "dft", "energy_above_hull_meV_per_atom": 10, "magnetic_order": "none"}, "notes_on_the_results": {"notes": ["Every transition is moved up by 0.44 eV, which makes the least direct gap 1.75 eV, as in HSE06. The band gap in HSE06 is 1.69 eV, and without phonons nothing is absorbed between the two.", "The transition across r²SCAN's least direct gap, at Γ, is forbidden or nearly so: its Kane energy 2|p|²/m is under 0.01 eV. The first transition at that point whose mean Kane energy is 1 eV or more lies 0.10 eV higher.", "Some polarisation reaches 1 per μm at 1.89 eV, and at 1.99 eV all of them do, a spread of 0.09 eV. By axis, it is first reached at 1.99 eV across c and 1.89 eV along c.", "Up to 9 eV, the mean ε₂, smoothed by 0.1 eV, has peaks of 7.9 at 5.1 eV and 9.5 at 6.9 eV.", "Light of 589 nm lies above the direct gap, so the index there is the real part of a complex one, which we haven't tested and which can change fast with the wavelength. The mean index rises by 0.0995 from 656 to 486 nm, for an Abbe number of 17.0, which doesn't count, since the crystal absorbs at or near those wavelengths.", "Sunlight (AM1.5G) offers 22.7 mA/cm² above the band gap of 1.69 eV, of which a film 500 nm thick on a mirror, with no reflection at its front, absorbs 15.1 by direct transitions. With only the radiative loss of a perfect absorber with that gap, a film's efficiency would be 19.2%."]}, "run_times": {"this_property": ["HSE06 single point with band energies (14 atoms, 4×4×4 k-mesh, bands at 2 k-points): 33 s on 16 vCPUs (AMD EPYC).", "r²SCAN single point with independent-particle optics (14 atoms, 4×4×4 k-mesh, 125 bands, k·p interpolation between the k-points): 84 s on 4 vCPUs (Intel Xeon).", "r²SCAN single point with independent-particle optics (14 atoms, 4×4×4 k-mesh, 1 k-point for the optics, 21 empty bands): 31 s on 4 vCPUs (Intel Xeon).", "Together these used 16 vCPU-minutes."]}}